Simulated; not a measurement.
{"formula": "Ba2EuCmO6", "space_group": "Fm-3m", "property": "magnetic ground state among collinear orders", "method": {"name": "r²SCAN", "program": "dft", "known_error": "On compounds of Ce, Yb and the actinides in our tests, it told rightly whether a magnet has a net moment or is an antiferromagnet in 29 of 41, and gave moments to 30 of 43 that have no magnetic order."}, "notes": ["The moments are spins alone, and a site's is that within a sphere whose radius is about 0.4 of its atom's shortest bond.", "The values with spin–orbit coupling rest on a further run, with no atom moved and the spins started along c. All the others leave it out.", "Nearly all the compounds of Cm from which the hull is built are copies of like elements' compounds, so a missing competing phase is likelier than usual.", "r²SCAN puts Eu's filled 4f levels too high, which narrows the gap of a compound of divalent Eu or closes it, and its volume can be 5% too small. It also binds trivalent Eu too weakly, by about 0.6 eV for each Eu atom beyond its usual error, in our test against measurement.", "Beside the open 4f shell of trivalent Ce, Eu or Yb, the gap in r²SCAN usually opens at the 4f levels, and was 4 to 8 times too narrow in our tests on five oxides.", "With spin–orbit coupling a gap in r²SCAN is usually too narrow, so it needn't be nearer the real one than the gap without."], "caution": "Some of these results are doubtful; see the notes after them.", "values": {"magnetic_order": "ferromagnetic", "kind_of_order_is_decided_in_this_method": false, "net_moment_μB_per_formula_unit": 11.0, "magnetisation_T": 0.76, "site_moments_μB": {"Eu": 5.82, "Cm": 5.14, "O": -0.15}, "with_spin_orbit": {"sizes_of_spin_moments_μB": {"Eu": 5.81, "Cm": 4.89, "O": 0.13}, "net_spin_moment_μB_per_formula_unit": 10.85}, "without_it_on_the_same_k_points": {"sizes_of_spin_moments_μB": {"Eu": 5.82, "Cm": 5.14, "O": 0.15}, "net_spin_moment_μB_per_formula_unit": 11.0}, "list_of_orders_from_another_structure_or_filling": [{"order": "spins opposed in 1/3 of the Cm–Cm pairs at 6.19 Å and 1/6 of the Cm–Eu pairs at 4.38 Å", "energy_meV_per_magnetic_atom": -8.1}, {"order": "parallel spins", "energy_meV_per_magnetic_atom": 0}, {"order": "spins opposed in 2/3 of the Cm–Cm pairs at 6.19 Å and 1/3 of the Cm–Eu pairs at 4.38 Å", "energy_meV_per_magnetic_atom": 33}]}, "structure": {"cell": {"a": 8.758}, "sites": [["Ba", "8c", 0.25, 0.25, 0.25], ["Eu", "4a", 0, 0, 0], ["Cm", "4b", 0.5, 0.5, 0.5], ["O", "24e", 0.2547, 0, 0]], "relaxed_in": "r²SCAN", "starting_structure": "a guess, made by putting other elements into another crystal's structure, with its cell estimated from like compounds, by learned potentials and a fit to DFT's volumes"}, "ground_state": {"method": "r²SCAN", "program": "dft", "energy_above_hull_meV_per_atom": 15}, "notes_on_the_results": {"notes": ["Opposed spins lay about as low or lower in the rougher runs, and that order may not have been relaxed in the structure by which parallel spins then gained, so the kind of order isn't decided.", "By their coarse meshes of k-points, the list's energies can be several meV off.", "The runs in the list of orders had another structure, spin state or filling of the orbitals than the ground state, so their energies don't measure the coupling of its spins.", "Its Eu has a moment of about 6 μB, which marks it as trivalent, or nearly so. The real trivalent ion has no moment in its ground state, since its orbital moment, which is left out here, cancels its spin. r²SCAN also puts its one empty majority-spin 4f level at or just above the Fermi level, which closes any real gap or makes it far too narrow.", "This is the lowest state found from six collinear starts. The list's distances and energies, per Eu or Cm atom, are from rougher runs with fewer k-points, on the structure to which parallel spins first relaxed. With the two compared states relaxed and with the full k-points, the best other state lies 7.0 meV per Eu or Cm atom higher. The best other state turns over less often than the simplest orders do, as with two layers up and two down, or unevenly, as with one spin in four. Against parallel spins, the lowest of the simplest lies at +29 meV per Eu or Cm atom with the full k-points. The list leaves out further states, from +55 up.", "Parallel spins gain 37 meV per Eu or Cm atom by a distortion that changes the crystal's symmetry, to which an opposed order led, and the comparison allows for that. Much of that gain may come from another filling of the f orbitals, and not from the atoms' moves.", "A distortion to a lower symmetry strains the crystal by up to 0.6% and shifts atoms by up to 0.05 Å, which is averaged out in the structure that is given. Before that averaging, Cm has 6 O (2 at 2.08 and 4 at 2.18 Å); Eu has 6 O (4 at 2.21 and 2 at 2.27 Å)."]}}